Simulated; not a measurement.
{"step": "AlH3(N(CH3)3)* → AlH3* + N(CH3)3*", "covered_by": "acac*, 4 in the cell, or 2.5 a nm²", "abbreviations": {"acac": "acetylacetonate, C5H7O2"}, "face": "Ru(0001)", "about": "Part of a network of reactions for the thermal atomic layer deposition of Ru on itself. The slab was cut from the crystal at rev-vdW-DF2's lattice (a = 2.711, c = 4.276 Å), and is 6.4 Å thick, with its lowest 50% of atoms held. In rev-vdW-DF2's tests of this slab with Cl, CO and an adatom, a finer k-mesh than the energies' moved an energy of adsorption by up to 0.01 eV (0.5%), a wider cell (where the site was the same) by 0.01 eV (0.6%), and more held layers by 0.07 eV (3.3%), where the percentages are of those energies' mean size.", "method": "Plane-wave PAW DFT in our DFT code. rev-vdW-DF2 made the structures and vibrations, from starts that learned potentials proposed, and r²SCAN+rVV10, optB88-vdW and RPBE are single points on those structures. optB88-vdW is close kin to rev-vdW-DF2, so their agreement shows little. RPBE has no dispersion, so it binds large fragments too weakly, to the slab and to each other. A star marks what is adsorbed. Energies are electronic, with no zero-point energy unless they say so. PET-MAD ran with D3 dispersion. The slab is Ru100, with its lowest 50 atoms held, in a cell of 1.59 nm² by 27.5 Å, with a dipole correction. Its k-mesh is 2×2 shifted for structures and 3×3 shifted for energies, which are extrapolated from a Gaussian smearing of 0.2 eV. Each energy had a search for lower electronic states. rev-vdW-DF2's also tested for a magnet, and the other methods have spin only where it found one. In a bond or a structure the slab's atoms are marked (s) and the layer's (l), and z is from the slab's highest atom under the layer alone. Atoms count as bonded within 1.22 times the sum of their covalent radii plus 0.1 Å, and hollows of different stacking aren't told apart. Wavenumbers are with the slab held still, so by the reduced mass the stretch of a bond to one of its atoms is too low, by up to about half where that atom is much the lighter. The layer is held still too, so the stretch of a heavy atom's bond to one of its light atoms can be several times too low. The layer's copies are spectators, and whatever the equation names is added to them. Every structure has that same count, which stay whole on the slab but are arranged anew, and its energy is taken against the layer alone, as its own search arranged it, which needn't be the lowest way. What is added can squeeze the spectators into the rest of a small cell, which can cost more than on a wide face at this coverage. Only a metal atom that is added, bare or in a complex, may bond to spectators, and not if one of its ligands is their like. Any other bond to one counts as another species, and so as another step. Whether such a layer would form, or last at a process's temperature, isn't tested here. Each reactant and product is at its lowest found, in a cell of its own with the whole layer. But AlH3(N(CH3)3)* was sought by landing the free molecule, so a lower form may lie behind a barrier. A path may pass through such a form, and the values still count from the given one.", "the_layer_alone_in_rev-vdW-DF2": {"copies_by_their_bonds": {"C to 1 Ru (×2); O to 1 Ru (×2)": 2, "C to 1 Ru (×3); O to 1 Ru; O to 2 Ru": 1, "C to 1 Ru; H to 1 Ru (×2); O to 1 Ru (×2)": 1}}, "search": "The learned potential PET-MAD began 36 scans and 80 guesses with the bonds half made, tried tops in 112 further arrangements of the spectators, and refined the lowest. DFT tried 3 of its lowest paths, and a lower one may exist. Moves between sites, of the spectators too, are taken to be faster than the step.", "known_errors": ["Against 15 barriers of small molecules on Ru, Rh, Ir and NiAl, derived from measurements (three are those of functionals that match molecular beams, one of them RPBE), the mean absolute error was 0.41 eV (46% of the mean size) in rev-vdW-DF2, 0.50 (55%) in r²SCAN+rVV10, 0.35 (39%) in optB88-vdW and 0.16 (18%) in RPBE. On average rev-vdW-DF2 put the 7 from the gas 0.56 eV (77%) too low, the 5 splittings on the surface 0.29 eV (31%) too low and the 3 recombinations 0.28 eV (22%) too high. In rev-vdW-DF2, 29 differences between them of over 0.2 eV (0.87 on average) were 58% off, and 86% had the right sign. So rev-vdW-DF2 missed our pass mark (0.2 eV and 25%, with differences under 50% off and 85% right in sign). RPBE met it. Trends between faces are barely tested. No measured case had a halogen, a precursor or a large ligand, or was on Mo or a silicide.", "In all 26 whole reactions that were checked against tabulated enthalpies (of metal halides, carbonyls and RuO₄), all four methods put the way from the gaseous precursor to the film too far uphill, by a mean 1.6 to 1.9 eV a molecule (47% to 57% of the mean size). Their spread doesn't show this error, and how it's shared among the steps is unknown.", "That check is of clean faces. Among spectators only two values were checked, water's binding among O on Ru and CO's barrier to burning among O on Rh (with 0.44 of a layer, against the measured 0.5), and the mean absolute error was 0.18 eV (20% of the mean size) in rev-vdW-DF2, 0.33 (37%) in r²SCAN+rVV10, 0.18 (21%) in optB88-vdW and 0.27 (30%) in RPBE. These are too few for a pass.", "A lower arrangement may exist. A fragment that is no step's reactant has seldom had such a start.", "Of 161 random states and tops on covered faces, a search twice as long from another seed found one lower by over 0.1 eV for 29 (18%), by 1.12 eV at most, and only a higher one for 25. It found one for 1 of the 2 that had none.", "In 14 random cases with no spin in the narrower cells, VASP's r²SCAN+rVV10 gave the saddles' heights over their two ends within 0.008 eV of this program's on average (1.0% of their mean size), and 0.04 eV at worst."], "outcome": "On the lowest proposed path DFT couldn't converge this step's saddle, so the barrier is only an estimate, which may be too high or too low. The top is no stationary point: DFT relaxed it with its reacting coordinates held where PET-MAD's path was highest, and with springs on any other bond within the adsorbate that was about to part. ", "top_above_the_reactants_eV": {"clean": {"rev-vdW-DF2": 1.38, "r²SCAN+rVV10": 1.58, "optB88-vdW": 1.28, "RPBE": 1.2}}, "top_above_the_free_molecule_eV": {"clean": {"rev-vdW-DF2": -2.78, "r²SCAN+rVV10": -3.18, "optB88-vdW": -2.69, "RPBE": -1.83}}, "entrance": "PET-MAD pressed the molecule through the layer onto the slab and lifted it off in several ways, and DFT relaxed only the highest point of the lowest one or two, with the height of its centre held and springs that keep its bonds from stretching far, which can raise it. A point whose layer then moved by over 0.8 Å is passed over, so the easiest way in may be lower. It lay 6.1 Å from the slab, and at -0.06 eV against the free molecule in rev-vdW-DF2. So no clear barrier over the gas was seen, but the potential may hide one further in. The layer moved by up to 0.7 Å in that relaxation, so a point further in may lie higher.", "in_rev-vdW-DF2": {"apart": {"AlH3(N(CH3)3)*": "Al to 3 Ru; H to 1 Ru (×3)"}, "at_the_top": {"bonds_to_the_slab_Å": {"Al1–Ru(s)": [2.46, 2.48, 2.67], "H15–Ru(s)": [1.7], "H16–Ru(s)": [1.69]}, "own_bonds_Å": {"C2–N6": 1.46, "N6–C7": 1.46, "N6–C11": 1.46, "Al1–H15": 1.88, "Al1–H16": 1.86, "Al1–H17": 1.6}, "bader_charge_e": 0.43, "bader_charges_e": {"Al1": 2.01, "C2": 0.32, "N6": -0.96, "C7": 0.32, "C11": 0.33}, "work_function_eV": {"the_layer_alone": 3.63, "with_it": 3.21}, "wavenumbers_cm-1": "30i 37 67 90 97 129 147 195 289 302 328 331 362 384 393 418 433 520 569 822 837 871 1024 1025 1033 1082 1085 1167 1250 1254 1377 1381 1405 1416 1417 1430 1443 1445 1451 1671 1694 1837 2789 2796 2809 2933 2949 2956 2975 3007 3016", "to_the_nearest_spectators_Å": ["H15–H(l) 2.12", "H16–H(l) 2.26", "H5–H(l) 2.64"]}}, "notes": ["Some of the clean face's values are from a cell of another width."], "doubts": ["Some of these results are doubtful; see the notes after them."], "notes_on_the_results": {"doubts": ["On PET-MAD 41 of 112 starts of AlH3(N(CH3)3)* on the clean face broke up, so it may split as it lands. Its state is only the lowest that stayed whole."]}, "run_times": ["a search for a fragment's layers with the learned potential PET-MAD (226 atoms): 8,138 s on 16 vCPUs (AMD EPYC).", "anneals by molecular dynamics, and relaxations with a learned potential, and not DFT (156 atoms): 108 s on one shared H100.", "relaxations with a learned potential, and not DFT (156 atoms): 3 s on one shared H100.", "rev-vdW-DF2 relaxation of a slab in our DFT code, 4 runs (156 atoms): 301 to 1,219 s each on 16 vCPUs (AMD EPYC).", "a run of our DFT code that needed more memory, 2 runs (156 to 173 atoms): 382 to 536 s each on 16 vCPUs (AMD EPYC).", "rev-vdW-DF2 single point on a slab in our DFT code, with a search for lower electronic states, 2 runs (156 to 173 atoms): 546 to 577 s each on 32 vCPUs (AMD EPYC).", "a search for a fragment's poses with the learned potential PET-MAD (117 atoms): 1,954 s on 16 vCPUs (Intel Xeon).", "a search for a step's saddles with the learned potential PET-MAD, 2 runs (117 to 173 atoms): 5,351 to 7,730 s each on 16 vCPUs (Intel Xeon).", "a search for a fragment's poses among spectators with the learned potential PET-MAD (173 atoms): 2,296 s on 16 vCPUs (AMD EPYC).", "rev-vdW-DF2 search for a saddle and its ends in our DFT code, with the learned potential PET-MAD choosing the steps (173 atoms): 3,707 s on 16 vCPUs (AMD EPYC).", "r²SCAN+rVV10 single point on a slab in our DFT code, with a search for lower electronic states, 2 runs (156 to 173 atoms): 544 to 765 s each on 16 vCPUs (AMD EPYC, Intel Xeon).", "optB88-vdW single point on a slab in our DFT code, with a search for lower electronic states, 2 runs (156 to 173 atoms): 194 to 219 s each on 16 vCPUs (AMD EPYC).", "RPBE single point on a slab in our DFT code, with a search for lower electronic states, 2 runs (156 to 173 atoms): 151 to 176 s each on 16 vCPUs (AMD EPYC, Intel Xeon).", "rev-vdW-DF2 single point on a slab in our DFT code, with a search for lower electronic states (156 atoms): 129 s on 16 vCPUs (AMD EPYC).", "rev-vdW-DF2 force constants of an adsorbate by finite differences in our DFT code, 3 runs (173 atoms): 1,325 to 3,268 s each on 16 vCPUs (AMD EPYC, Intel Xeon)."]}